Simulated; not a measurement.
{"formula": "TaCo9Al2", "space_group": "P4/mmm", "property": "electric field gradients and quadrupole couplings", "method": {"name": "r²SCAN", "program": "dft", "known_error": "In our tests on 74 crystals, none a known magnet or with a U, 83 quadrupole couplings lay typically 10% from the measured ones, but small ones can be far off, and in four salts with nearly degenerate d orbitals Fe's Mössbauer splittings were mostly 1.6 to 3 times too large."}, "notes": ["The gradients are for atoms at rest. Vzz is the tensor's principal value of largest size. A coupling is the size of eQVzz/h, for the isotope's tabulated quadrupole moment Q (Stone, IAEA, INDC(NDS)-0833, 2021). A site's number counts its element's sites in the structure's order.", "Spin–orbit coupling is left out, which can move the gradients at and beside Ta. In our tests it moved some heavy elements' by next to nothing, and Bi's in Bi₂Se₃ by over half.", "The gradients are those of the magnetic state, whose order, uneven filling of the orbitals or slight distortion can give a site a gradient or an asymmetry that the structure's symmetry forbids. Where it makes a site's atoms differ, the largest is given. An NQR line leaves out the hyperfine field of that order, which would split it.", "The remaining notes are on the crystal's structure and ground state.", "r²SCAN puts the magnetic metals Cr, Fe and Co too low in energy beside many of their compounds, so one that has been made can seem unstable, most of all where that element is among its competing phases.", "r²SCAN can give a metal moments that are too large, or that the real one lacks, and can choose the wrong order."], "caution": "Some of these results are doubtful; see the notes after them.", "structure": {"cell": {"a": 3.998, "c": 8.813}, "sites": [["Ta", "1a", 0, 0, 0], ["Co", "1c", 0.5, 0.5, 0], ["Co", "2e", 0, 0.5, 0.5], ["Co", "2h", 0.5, 0.5, 0.3385], ["Co", "4i", 0, 0.5, 0.1776], ["Al", "2g", 0, 0, 0.34]], "relaxed_in": "r²SCAN", "starting_structure": "a guess, made by putting other elements into another crystal's structure, and relaxing or resizing it with learned potentials"}, "values": {"sites": {"Ta": {"Vzz_1e21_V_per_m2": 2.46, "asymmetry": 0.0, "isotope": "181Ta", "quadrupole_coupling_size_MHz": 188, "highest_NQR_line_MHz": 40.3}, "Co1": {"Vzz_1e21_V_per_m2": 7.31, "asymmetry": 0.0, "isotope": "59Co", "quadrupole_coupling_size_MHz": 74.2, "highest_NQR_line_MHz": 15.9}, "Co2": {"Vzz_1e21_V_per_m2": -2.22, "asymmetry": 0.86, "isotope": "59Co", "quadrupole_coupling_size_MHz": 22.6, "highest_NQR_line_MHz": 4.46}, "Co3": {"Vzz_1e21_V_per_m2": -0.21, "asymmetry": 0.0, "isotope": "59Co", "quadrupole_coupling_size_MHz": 2.13, "highest_NQR_line_MHz": 0.456}, "Co4": {"Vzz_1e21_V_per_m2": -1.64, "asymmetry": 0.55, "isotope": "59Co", "quadrupole_coupling_size_MHz": 16.7, "highest_NQR_line_MHz": 3.46}, "Al": {"Vzz_1e21_V_per_m2": -0.25, "asymmetry": 0.0, "Vzz_axis": "along c", "isotope": "27Al", "quadrupole_coupling_size_MHz": 0.875, "highest_NQR_line_MHz": 0.263}}}, "ground_state": {"method": "r²SCAN", "program": "dft", "energy_above_hull_meV_per_atom": 84, "magnetic_order": "ferromagnetic"}, "notes_on_the_results": {"notes": ["By Löwdin's projections, Al's p orbital along the axis of Vzz holds 0.89 electrons, and the two across it 0.96 each on average. These counts move charge from anions to cations, so they compare only between sites with like neighbours, and to about 0.03 electron. In our tests an imbalance of under 0.2 electron followed the gradient poorly.", "At Ta, Co1, Co2, Co3 and Co4, a coarser mesh of k-points may change the gradient by up to a quarter, or by 0.04 × 10²¹ V/m² where it is small.", "Where the asymmetry is near 1, Vzz's sign and axis say little.", "The remaining notes are on the crystal's structure and ground state.", "The crystal's relaxation moved far from the starting structure."]}, "run_times": {"this_property": ["r²SCAN single point with electric field gradients, 2 runs (12 atoms, spin-polarised): 41 s (648 k-points) and 73 s (1,210 k-points) on 16 vCPUs (Intel Xeon).", "r²SCAN single point (12 atoms, 726 k-points, spin-polarised): 51 s on 16 vCPUs (Intel Xeon).", "Together these used 44 vCPU-minutes."]}}